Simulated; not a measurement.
{"material": "amorphous SiO₂/largely crystalline HfO₂ with an oxide layer of Ba, at 10.9×10¹⁴ cations/cm²", "family": "thinner and thicker dipole layers between amorphous silica and largely crystalline hafnia", "design": {"dopant": "Ba", "codopant": null, "share": 50, "cations": 12}, "added_cations_1e14_per_cm2": {"Ba": 10.88}, "method": "Learned potentials made this structure. NEP89 quenched the two films, and PET-MAD relaxed them, and then, with every mass set to 25 u, melted the middle of the stack at 5000 K, held it at 3200 K for 4.5 ps, cooled it to 1400 K in 9 ps and then to 100 K, and relaxed it. r²SCAN at 500 eV (PAW, Γ point, dipole correction) then relaxed it for up to 12 steps, towards 0.12 eV/Å. Atoms tagged 0 stayed where the potentials put them, and those tagged 2 moved as one body. The undoped stacks' and crystalline oxides' values were calculated beforehand in the DFT code, with the same PAW files. A threshold shift is the vacuum step of a blank, which is the same stack with a layer of HfO₂, less this stack's. The blank's layer has as many cations as this one. What HSE06 adds to the blank is taken from a blank with eight. No cell was tested for whether bonds still join the silica to the hafnia.", "check_against_measurements": "At this dose the method failed its check. With La, Al and Y, mean shifts from the blank were 0.37 V off, where predicting no shift gives 0.29, though the three came out in the measured order. From the stack with no layer, which wasn't the check's zero, they were 0.20 V off. The measured values were interpolated or scaled from other doses, and the other elements and quantities are unchecked at this one. No measured shift was compared for Ba.", "limits": "There is no silicon channel, gate metal or fixed charge, and the layer was put at the interface by hand. The potentials have no explicit long-range electrostatics. PET-MAD's energies favour large dipoles more than r²SCAN's do, so it probably exaggerates differences between layers. The slab's free faces can set its gap. The melt's height is fixed by an assumed volume for each oxide, which the added thickness mostly repeats.", "note": "This is one small glass. Its step scatters from glass to glass by 0.6 to 1.2 V, depending on the layer, so only the mean of many is a prediction. A state's shares are as the DFT code divides it among the atoms, and another division would give other shares.", "zero_of_the_shifts": "The blank only adds HfO₂ to HfO₂, which should shift nothing, yet its vacuum step lies 0.41 ± 0.05 V from that of the stack with no layer, for an unknown cause. So the zero of these shifts is unsure by about that much, and those from the blank were mostly more negative than the measured ones.", "threshold_shift_of_all_cells_V": {"mean": -1.905, "standard_error": 0.092, "cells": 128, "mean_from_the_stack_with_no_layer": -1.495}, "r2SCAN": {"vacuum_step_hafnia_less_silica_eV": 1.899, "slab_gap_eV": 2.422, "highest_filled_state_shares": {"Si": 0.0, "O": 0.95, "Hf": 0.04, "Ba": 0.0}, "lowest_empty_state_shares": {"Si": 0.24, "O": 0.72, "Hf": 0.0, "Ba": 0.05}, "threshold_shift_V": -3.513, "largest_force_left_eV_per_angstrom": 0.066, "dopants": {"Ba": {"effective_coordination_number": 4.95, "oxygen_bond_angstrom": 2.647, "share_of_its_oxygens_on_Si": 0.57, "share_of_its_oxygens_on_Hf": 0.43}}, "Si_O_Si_bridges": 41, "oxygens_on_one_Si": 14, "O_O_bonds": 0}, "structure_from_the_learned_potentials": {"cell_angstrom": [10.5, 10.5, 31.0], "elements": "Si O Si O O Si Si O Si O O O O Si O Si O O O O Si O Si O O Si Si Si O O O O Si O O Si O O O Si O O O Si O Si O O O O O O O Si Si O O O O O O O Si Si Si O Si O O Si O O Hf Hf Hf Hf Hf O O O Hf Hf O Hf Hf O O O O O O Hf O O O O O O Hf Hf O Hf O O O O O O Hf O O O Hf O Hf O Hf Hf O O O O O Hf O Hf O O O O O Hf Hf O Hf Hf O O O O O O O O Ba Ba O Ba Ba Ba O O Ba Ba Ba Ba O Ba O O O O Ba O Ba O O O", "tags": "111100101001000000000101111000010101001010100010101100110001111111110011222122222111221121121212111112121112121222121121221212121221122121112122111111111111111111111111", "positions_angstrom": [[7.968, 5.202, 8.595], [10.058, 0.984, 12.021], [9.192, 10.383, 11.232], [8.374, 9.428, 12.171], [0.617, 8.298, 5.604], [5.634, 7.336, 8.285], [3.22, 5.091, 14.457], [6.863, 6.361, 8.734], [8.001, 8.438, 16.793], [8.092, 10.269, 7.68], [0.619, 5.64, 5.74], [4.872, 7.878, 9.606], [3.835, 1.949, 5.114], [0.667, 4.243, 6.57], [4.625, 6.351, 7.459], [8.202, 0.136, 6.086], [4.425, 3.103, 7.355], [7.179, 9.641, 5.274], [0.771, 4.534, 8.168], [8.822, 2.155, 8.314], [4.677, 1.736, 8.194], [6.182, 5.154, 12.941], [8.435, 2.931, 6.948], [9.416, 6.868, 12.804], [1.948, 4.902, 15.386], [2.57, 7.583, 13.068], [3.202, 1.027, 10.594], [1.352, 7.004, 6.2], [7.817, 1.752, 5.963], [5.42, 7.312, 5.112], [9.778, 3.491, 6.248], [3.004, 1.892, 14.636], [3.579, 0.453, 5.757], [3.045, 1.787, 11.988], [2.006, 3.444, 6.137], [3.684, 8.642, 10.431], [9.753, 10.49, 5.606], [1.272, 7.04, 7.833], [1.91, 8.84, 13.727], [5.799, 8.831, 5.679], [2.244, 8.713, 9.675], [2.869, 7.014, 5.651], [4.685, 4.583, 15.103], [7.788, 0.97, 8.729], [6.238, 1.427, 8.518], [0.658, 9.84, 6.102], [9.268, 6.045, 8.075], [2.009, 0.063, 5.547], [0.189, 6.091, 10.29], [0.725, 9.852, 7.711], [8.094, 0.692, 10.257], [8.09, 4.413, 9.963], [3.978, 0.544, 7.335], [3.627, 3.347, 5.96], [0.034, 6.027, 12.042], [10.22, 9.627, 10.13], [5.976, 8.555, 7.272], [4.214, 4.76, 5.361], [7.401, 4.099, 7.471], [10.411, 4.459, 12.369], [7.418, 7.62, 15.48], [4.016, 2.076, 9.637], [5.923, 4.06, 14.098], [0.275, 6.048, 8.701], [3.64, 2.534, 13.359], [3.502, 6.653, 14.062], [1.085, 9.814, 9.306], [7.216, 3.642, 14.903], [4.566, 9.791, 5.196], [4.319, 6.324, 5.856], [1.781, 0.744, 9.827], [3.692, 7.93, 11.864], [6.891, 4.351, 24.356], [9.479, 2.598, 25.454], [4.228, 9.6, 25.447], [2.503, 4.364, 20.285], [9.481, 9.598, 25.452], [8.332, 0.852, 25.88], [5.482, 6.099, 23.871], [2.761, 6.1, 24.067], [1.645, 4.351, 24.358], [5.506, 6.202, 21.787], [3.795, 2.868, 20.68], [0.092, 2.595, 21.743], [9.478, 6.097, 25.454], [5.522, 4.354, 25.831], [9.274, 6.285, 19.809], [1.4, 4.348, 22.204], [0.272, 7.853, 25.82], [3.903, 5.733, 20.722], [3.916, 9.65, 20.296], [1.645, 7.851, 24.35], [1.38, 6.204, 20.182], [8.331, 4.351, 25.882], [3.104, 4.094, 13.117], [0.272, 4.346, 25.828], [7.402, 7.794, 18.162], [1.436, 0.851, 22.197], [2.801, 7.857, 20.522], [2.77, 0.91, 20.526], [1.41, 9.542, 20.263], [6.894, 7.846, 24.352], [7.509, 4.424, 17.873], [2.758, 2.603, 24.07], [6.78, 0.826, 22.239], [4.249, 0.842, 22.019], [6.559, 6.333, 20.149], [0.234, 2.593, 23.872], [5.489, 2.48, 21.678], [8.012, 6.097, 24.06], [6.75, 7.904, 22.194], [5.479, 2.609, 23.871], [6.895, 0.851, 24.352], [2.758, 9.602, 24.059], [0.022, 9.553, 21.713], [5.521, 0.852, 25.819], [7.928, 0.788, 20.46], [5.331, 9.605, 21.765], [8.332, 7.844, 25.88], [9.487, 4.227, 21.295], [8.007, 2.603, 24.066], [3.082, 7.855, 25.877], [6.295, 4.321, 22.205], [4.229, 2.602, 25.457], [1.38, 7.834, 22.216], [1.642, 0.851, 24.353], [9.014, 2.144, 19.337], [3.081, 0.849, 25.878], [2.874, 4.564, 18.386], [0.23, 9.602, 23.867], [5.522, 7.851, 25.823], [7.916, 7.825, 20.218], [8.96, 4.296, 19.137], [3.081, 4.354, 25.888], [4.23, 6.101, 25.456], [10.468, 6.12, 21.614], [5.481, 9.597, 23.864], [6.624, 9.626, 20.16], [2.848, 0.827, 18.52], [6.398, 2.033, 19.981], [0.237, 6.096, 23.873], [9.174, 9.631, 20.002], [0.272, 0.846, 25.826], [8.004, 9.598, 24.07], [7.903, 1.97, 16.768], [1.304, 6.494, 17.516], [9.652, 8.213, 16.702], [6.818, 7.658, 13.011], [10.328, 3.025, 10.39], [0.188, 10.321, 18.047], [1.538, 6.557, 12.372], [5.272, 2.72, 13.251], [5.675, 4.149, 10.797], [1.94, 2.694, 17.071], [10.058, 9.365, 14.26], [8.869, 5.465, 15.636], [4.221, 7.875, 21.984], [0.507, 2.488, 13.927], [10.237, 1.284, 15.911], [10.269, 4.4, 17.703], [4.118, 10.201, 10.652], [1.285, 2.56, 20.134], [4.873, 9.726, 18.007], [9.421, 0.917, 21.852], [5.283, 5.655, 18.067], [3.329, 7.672, 18.581], [7.567, 9.998, 16.758], [9.368, 7.836, 21.811]]}, "structure_after_r2SCAN": {"cell_angstrom": [10.5, 10.5, 31.0], "elements": "Si O Si O O Si Si O Si O O O O Si O Si O O O O Si O Si O O Si Si Si O O O O Si O O Si O O O Si O O O Si O Si O O O O O O O Si Si O O O O O O O Si Si Si O Si O O Si O O Hf Hf Hf Hf Hf O O O Hf Hf O Hf Hf O O O O O O Hf O O O O O O Hf Hf O Hf O O O O O O Hf O O O Hf O Hf O Hf Hf O O O O O Hf O Hf O O O O O Hf Hf O Hf Hf O O O O O O O O Ba Ba O Ba Ba Ba O O Ba Ba Ba Ba O Ba O O O O Ba O Ba O O O", "tags": "111100101001000000000101111000010101001010100010101100110001111111110011222122222111221121121212111112121112121222121121221212121221122121112122111111111111111111111111", "positions_angstrom": [[7.964, 5.196, 8.621], [10.117, 0.971, 11.99], [9.215, 10.362, 11.26], [8.417, 9.411, 12.212], [0.617, 8.298, 5.604], [5.634, 7.336, 8.285], [3.505, 4.912, 14.443], [6.863, 6.361, 8.734], [8.46, 8.038, 16.803], [8.092, 10.269, 7.68], [0.619, 5.64, 5.74], [4.854, 7.874, 9.568], [3.835, 1.949, 5.114], [0.667, 4.243, 6.57], [4.625, 6.351, 7.459], [8.202, 0.136, 6.086], [4.425, 3.103, 7.355], [7.179, 9.641, 5.274], [0.771, 4.534, 8.168], [8.822, 2.155, 8.314], [4.677, 1.736, 8.194], [6.494, 4.904, 12.948], [8.435, 2.931, 6.948], [9.616, 6.868, 12.725], [2.242, 4.695, 15.37], [2.769, 7.426, 13.115], [3.216, 0.985, 10.57], [1.352, 7.004, 6.2], [7.817, 1.752, 5.963], [5.42, 7.312, 5.112], [9.778, 3.491, 6.248], [3.215, 1.749, 14.602], [3.579, 0.453, 5.757], [3.115, 1.69, 11.984], [2.006, 3.444, 6.137], [3.692, 8.607, 10.44], [9.753, 10.49, 5.606], [1.272, 7.04, 7.833], [2.153, 8.652, 13.859], [5.799, 8.831, 5.679], [2.232, 8.674, 9.703], [2.869, 7.014, 5.651], [4.962, 4.37, 15.062], [7.788, 0.97, 8.729], [6.238, 1.427, 8.518], [0.658, 9.84, 6.102], [9.276, 6.044, 8.132], [2.009, 0.063, 5.547], [0.325, 6.045, 10.302], [0.725, 9.852, 7.711], [8.116, 0.666, 10.248], [8.068, 4.397, 9.976], [3.978, 0.544, 7.335], [3.627, 3.347, 5.96], [0.215, 5.957, 12.055], [10.212, 9.595, 10.12], [5.976, 8.555, 7.272], [4.214, 4.76, 5.361], [7.401, 4.099, 7.471], [10.557, 4.392, 12.379], [7.823, 7.223, 15.509], [3.996, 2.065, 9.619], [6.202, 3.796, 14.089], [0.299, 6.036, 8.724], [3.836, 2.39, 13.326], [3.781, 6.466, 13.998], [1.082, 9.784, 9.32], [7.46, 3.319, 14.91], [4.566, 9.791, 5.196], [4.319, 6.324, 5.856], [1.791, 0.712, 9.812], [3.778, 7.872, 11.846], [7.531, 3.862, 24.336], [10.118, 2.109, 25.435], [4.868, 9.111, 25.427], [3.102, 3.888, 20.278], [10.12, 9.109, 25.432], [8.972, 0.362, 25.86], [6.122, 5.61, 23.852], [3.4, 5.611, 24.047], [2.284, 3.862, 24.338], [6.113, 5.71, 21.773], [4.405, 2.401, 20.66], [0.747, 2.099, 21.764], [10.118, 5.608, 25.434], [6.162, 3.865, 25.811], [9.853, 5.765, 19.802], [2.015, 3.864, 22.174], [0.912, 7.364, 25.801], [4.508, 5.253, 20.689], [4.491, 9.168, 20.298], [2.285, 7.362, 24.331], [1.972, 5.72, 20.195], [8.97, 3.862, 25.862], [3.376, 3.966, 13.062], [0.911, 3.857, 25.808], [7.963, 7.316, 18.158], [2.064, 0.361, 22.16], [3.397, 7.38, 20.538], [3.386, 0.451, 20.497], [1.981, 9.05, 20.2], [7.534, 7.357, 24.332], [8.055, 3.974, 17.891], [3.397, 2.114, 24.051], [7.403, 0.345, 22.203], [4.864, 0.368, 21.984], [7.142, 5.852, 20.124], [0.873, 2.104, 23.852], [6.103, 2.002, 21.662], [8.652, 5.608, 24.041], [7.374, 7.412, 22.159], [6.119, 2.12, 23.851], [7.535, 0.362, 24.333], [3.397, 9.113, 24.039], [0.636, 9.062, 21.686], [6.161, 0.363, 25.8], [8.51, 0.286, 20.419], [5.935, 9.123, 21.756], [8.971, 7.355, 25.86], [10.094, 3.684, 21.261], [8.647, 2.114, 24.046], [3.721, 7.366, 25.858], [6.914, 3.836, 22.169], [4.868, 2.113, 25.437], [1.997, 7.362, 22.187], [2.282, 0.362, 24.333], [9.557, 1.588, 19.155], [3.721, 0.36, 25.858], [3.403, 4.117, 18.36], [0.87, 9.113, 23.847], [6.162, 7.362, 25.804], [8.512, 7.33, 20.237], [9.518, 3.761, 19.151], [3.721, 3.865, 25.868], [4.87, 5.612, 25.437], [11.064, 5.614, 21.616], [6.12, 9.108, 23.844], [7.207, 9.141, 20.135], [3.433, 0.389, 18.472], [7.002, 1.564, 19.945], [0.877, 5.607, 23.854], [9.76, 9.122, 19.975], [0.911, 0.357, 25.806], [8.644, 9.109, 24.05], [8.158, 1.56, 16.803], [1.721, 6.132, 17.644], [10.106, 7.889, 16.646], [7.111, 7.433, 13.143], [10.31, 2.988, 10.445], [0.686, 10.009, 18.06], [1.738, 6.418, 12.385], [5.472, 2.514, 13.187], [5.639, 4.131, 10.877], [2.403, 2.313, 17.111], [10.245, 9.194, 14.321], [9.214, 5.078, 15.847], [4.836, 7.389, 21.971], [0.695, 2.37, 14.018], [10.491, 0.944, 15.805], [10.801, 3.945, 17.715], [4.136, 10.166, 10.584], [1.878, 2.08, 20.093], [5.394, 9.225, 18.007], [10.047, 0.453, 21.759], [5.766, 5.243, 18.114], [3.889, 7.191, 18.568], [7.965, 9.573, 16.742], [9.988, 7.34, 21.793]]}, "run_times": ["melt and quench of 2 cells with the learned potential PET-MAD, 64 runs (168 atoms): 2,013 to 5,289 s each on 4 vCPUs (AMD EPYC, Intel Xeon).", "r²SCAN relaxation, 127 runs (168 atoms): 137 to 1,746 s each on 16 vCPUs (AMD EPYC, Intel Xeon).", "HSE06 single point, 4 runs (168 atoms): 495 to 1,125 s each on 16 vCPUs (AMD EPYC, Intel Xeon).", "r²SCAN relaxation (168 atoms): 643 s on 16 vCPUs (AMD EPYC)."]}